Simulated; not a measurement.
{"formula": "Cd3Te2S", "space_group": "P3m1", "property": "thermal expansion", "method": {"name": "the quasi-harmonic approximation to first order (Grüneisen's relation), by finite displacements in r²SCAN+rVV10", "program": "The DFT code for the forces and stresses, with our own scripts for the phonons and their sums", "known_error": "In our test of r²SCAN on 31 insulators without moments, mostly simple and all bonded in three dimensions, the mean coefficient near 300 K was typically 9% from the measured one, and nine in ten were within 20%, while the seven whose axes were compared, all uniaxial, were typically 1 × 10⁻⁶/K off along an axis and 4 at worst, which a crystal that expands more may exceed."}, "notes": ["The phonons are frozen waves at 5 special wavevectors, in supercells of up to 24 atoms, with the crystal pulled and pushed by up to 0.8%.", "The modes and the stiffness are kept as at 0 K, so above 300 K a real crystal's coefficient usually rises further than these do.", "The full quasi-harmonic approximation, which lets the crystal soften as it swells and here, as a simplification, takes each frequency as a straight line in the strain, tends to overshoot in insulators.", "The listed modes are at the volume of 0 K, and their Grüneisen parameters are for pressure from all sides. A single mode's is less sure than a group's, above all at a low frequency.", "Left out are defects, melting and other changes of phase, and any anharmonicity beyond the modes' shift with strain.", "A mean coefficient is over the directions, and at one temperature unless a range is named. The bulk moduli are Reuss's bound. Those at 0 and 300 K are the static lattice's at those temperatures' volumes, so they have only the softening that comes from swelling. The modes are grouped by frequency, and their Grüneisen parameters are weighted by heat capacity. Those, the thermal pressures and any compliances are at the volume of 0 K with zero-point motion, and the mean coefficient is the thermal pressure over three times the modulus there.", "Wavevectors q are in the reciprocal axes of the conventional cell.", "The values leave out spin–orbit coupling.", "The remaining notes are on the crystal's structure and ground state.", "The ground state's two gaps alone don't show whether spin–orbit coupling has inverted the bands.", "Without spin–orbit coupling, a narrow gap in r²SCAN+rVV10 of a compound of Sb, Te, Hg or Tl can be too wide as well as too narrow.", "With spin–orbit coupling a gap in r²SCAN+rVV10 is usually too narrow, unless the bands are inverted, so it needn't be nearer the real one than the gap without."], "values": {"mean_linear_expansion_at_300_K_1e-6_per_K": 4.1, "expansion_by_axis_at_300_K_1e-6_per_K": {"a": 5.4, "b": 5.4, "c": 1.5}, "thermal_pressure_by_axis_at_300_K_MPa_per_K": {"a": 0.61, "b": 0.61, "c": 0.47}, "compliances_at_0_K_per_TPa": {"S11 + S12": 13.1, "S13": -5.64, "S33": 18.0}, "mean_linear_expansion_by_temperature_1e-6_per_K": {"100 K": 1.1, "200 K": 3.5, "300 K": 4.1, "400 K": 4.3, "500 K": 4.4, "700 K": 4.5, "1000 K": 4.5, "1300 K": 4.6}, "mean_linear_expansion_from_300_to_1000_K_1e-6_per_K": 4.4, "fully_quasi_harmonic_expansion_at_300_K_1e-6_per_K": 4.3, "mean_gruneisen_parameter_at_300_K": 0.44, "mean_frequency_by_third_of_the_modes_cm-1": {"lowest": 40, "middle": 126, "highest": 197}, "gruneisen_parameter_by_third_of_the_modes": {"lowest": -1.7, "middle": 1.4, "highest": 1.7}, "part_of_mean_expansion_by_third_of_the_modes_1e-6_per_K": {"lowest": -5.3, "middle": 4.3, "highest": 5.1}, "thermal_pressure_at_300_K_MPa_per_K": 0.57, "zero_point_swelling_percent_of_volume": 0.32, "volume_at_300_K_Å3_per_atom": 31.36, "density_at_300_K_g_per_cm3": 5.51, "static_bulk_modulus_GPa": 47, "bulk_modulus_at_0_K_GPa": 46, "bulk_modulus_at_300_K_GPa": 46, "heat_capacity_at_constant_pressure_at_300_K_J_per_K_mol_atoms": 24.1, "specific_heat_at_300_K_J_per_g_K": 0.231, "calculated_wavevectors": [{"at": "q = (0, 0, 1/4)", "percent_of_zone": 6.2, "modes_as_cm-1_and_gruneisen_parameter": [[11, -1.5], [11, -1.5], [23, -3.3], [23, -3.3], [28, 1.1], [32, -2.3], [32, -2.3], [79, 1.0], [115, 0.8], [149, 1.5], [149, 1.5], [151, 1.6], [151, 1.6], [156, 1.4], [170, 1.37], [191, 2.67], [191, 2.67], [283, 1.02]]}, {"at": "q = (1/4, 0, 1/4)", "percent_of_zone": 18.8, "modes_as_cm-1_and_gruneisen_parameter": [[28, -2.6], [29, -3.0], [34, -1.1], [44, -0.9], [44, -0.6], [54, -0.3], [73, 1.4], [90, 1.1], [116, 1.1], [144, 1.5], [152, 1.6], [153, 1.7], [154, 1.8], [161, 1.6], [163, 1.3], [200, 2.56], [231, 1.8], [264, 1.21]]}, {"at": "q = (0, 1/4, 1/4)", "percent_of_zone": 18.8, "modes_as_cm-1_and_gruneisen_parameter": [[24, -2.4], [25, -2.0], [30, -3.4], [39, -1.5], [44, -0.6], [55, -0.4], [79, 1.2], [93, 1.2], [113, 1.1], [144, 1.6], [152, 1.6], [153, 1.8], [153, 1.7], [160, 1.6], [164, 1.3], [200, 2.56], [231, 1.8], [262, 1.22]]}, {"at": "q = (1/2, 0, 1/4)", "percent_of_zone": 18.8, "modes_as_cm-1_and_gruneisen_parameter": [[26, -5.0], [28, -5.1], [34, -2.5], [42, -1.9], [50, -0.3], [54, -0.8], [107, 0.9], [112, 1.5], [128, 1.2], [146, 1.4], [151, 1.7], [155, 1.7], [157, 1.7], [157, 1.6], [162, 1.8], [208, 2.48], [236, 1.73], [260, 1.28]]}, {"at": "q = (1/4, 1/4, 1/4)", "percent_of_zone": 37.5, "modes_as_cm-1_and_gruneisen_parameter": [[33, -2.8], [38, -1.9], [43, -1.6], [47, -1.0], [53, -0.8], [60, 0.6], [100, 1.2], [108, 1.4], [121, 1.2], [141, 1.4], [150, 1.8], [152, 1.5], [158, 1.9], [163, 1.6], [164, 1.6], [217, 2.14], [233, 1.86], [260, 1.28]]}]}, "structure": {"cell": {"a": 4.448, "c": 10.931}, "sites": [["Cd", "1a", 0, 0, 0], ["Cd", "1b", "1/3", "2/3", 0.356], ["Cd", "1c", "2/3", "1/3", 0.6456], ["Te", "1a", 0, 0, 0.7436], ["Te", "1b", "1/3", "2/3", 0.0978], ["S", "1c", "2/3", "1/3", 0.4141]], "relaxed_in": "r²SCAN+rVV10", "starting_structure": "a calculated one from the Alexandria database"}, "ground_state": {"method": "r²SCAN+rVV10", "program": "dft", "energy_above_hull_meV_per_atom": 45, "magnetic_order": "none"}, "notes_on_the_results": {"notes": ["As a check, a set that samples the zone more coarsely (4 special wavevectors, in supercells of up to 24 atoms) gives a mean coefficient of 4.0 × 10⁻⁶/K and a mean Grüneisen parameter of 0.44, both at 300 K. Along an axis the two sets' coefficients differ by up to 0.2 × 10⁻⁶/K. Both sets were chosen by the learned potentials PET-OMAD and PET-MAD, which give 5.5 and 6.1 × 10⁻⁶/K for the mean coefficient at 300 K, on structures that the potentials relaxed and DFT didn't.", "In the coarser set of wavevectors, the Grüneisen parameters of the groups of modes differ by up to 0.01, and their mean frequencies by up to 1%.", "Modes with a negative Grüneisen parameter, which stiffen as the crystal swells, take 5.4 × 10⁻⁶/K from the mean coefficient, which is 57% of what the rest adds. In the coarser set that share is 58%. They lie at 33 cm⁻¹ on average, with 60% of their kinetic energy on Cd.", "In DFT the crystal has no imaginary mode at the wavevectors that were calculated for these numbers, near the volume that zero-point motion gives it. It is stable throughout the zone in the learned potentials PET-OMAD, PET-MAD and PET-OMat, on structures that the potentials relaxed and DFT didn't.", "A separate calculation of its harmonic spectrum, by frozen waves, found no imaginary mode at its own wavevectors."]}, "run_times": {"this_property": ["The learned potential PET-OMAD, relaxation, and quasi-harmonic phonons in supercells (6-atom unit cell): 67 s on 4 vCPUs (AMD EPYC).", "The learned potential PET-MAD, relaxation, and quasi-harmonic phonons in supercells (6-atom unit cell): 98 s on 4 vCPUs (AMD EPYC).", "The learned potential PET-OMat, relaxation, and quasi-harmonic phonons in supercells (6-atom unit cell): 69 s on 4 vCPUs (AMD EPYC).", "r²SCAN+rVV10 single point, 20 runs (6 atoms, 243 k-points): from 16 s to 26 s on 4 vCPUs (Intel Xeon), summing to 6.5 min.", "r²SCAN+rVV10 single point, 400 runs: from 13 s (12 atoms, 144 k-points, 525 eV cutoff) to 3.1 min (24 atoms, 96 k-points) on 16 vCPUs, summing to 7.3 h.", "Together these used 117 vCPU-hours."]}}